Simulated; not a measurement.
{"formula": "LaInTeO6", "space_group": "P312", "property": "Bader charges", "method": {"name": "r²SCAN, with Bader's analysis of the density", "program": "our DFT code", "known_error": "In our tests on over 100 crystals, our DFT code's and VASP's mean charges of an element differed by 0.01 e in the median, and by about 0.3 e at most, in perchlorates, where our DFT code's match a calculation with all the electrons."}, "notes": ["A Bader charge is not an oxidation state: in a salt it's usually smaller, and in an alloy it also counts how the atoms share the space.", "Our own script averages the atoms' charges, and gives any maximum of the density on a bond between two like atoms of a non-metal or metalloid to those atoms.", "The values leave out spin–orbit coupling.", "The remaining notes are on the crystal's structure and ground state.", "The gap in r²SCAN is typically 20 to 30% too narrow, by our tests."], "values": {"mean_charges_e": {"La": 2.31, "In": 1.98, "Te": 3.43, "O": -1.29}, "mean_basin_volumes_Å3": {"La": 19.6, "In": 11.8, "Te": 8.5, "O": 15.0}}, "structure": {"cell": {"a": 5.402, "c": 5.137}, "sites": [["La", "1a", 0, 0, 0], ["In", "1d", "1/3", "2/3", 0.5], ["Te", "1f", "2/3", "1/3", 0.5], ["O", "6l", 0.38, 0.0317, 0.7144]], "relaxed_in": "r²SCAN", "starting_structure": "a calculated one from the Alexandria database"}, "ground_state": {"method": "r²SCAN", "program": "our DFT code", "energy_above_hull_meV_per_atom": 13, "magnetic_order": "none"}, "run_times": {"this_property": ["Our DFT code, r²SCAN single point with Bader charges (9 atoms, 392 k-points): 16 s on 4 vCPUs (AMD EPYC)."]}}